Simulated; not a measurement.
{"formula": "RbLiHgS2", "space_group": "I-4m2", "property": "electric field gradients and quadrupole couplings", "method": {"name": "r²SCAN+rVV10", "program": "dft", "known_error": "These runs use's own PAW data, which differ from the ground state's."}, "notes": ["The gradients are for atoms at rest. Vzz is the tensor's principal value of largest size. A coupling is the size of eQVzz/h, for the isotope's tabulated quadrupole moment Q (Stone, IAEA, INDC(NDS)-0833, 2021).", "Spin–orbit coupling is left out, which can move the gradients at and beside Hg. In our tests it moved some heavy elements' by next to nothing, and Bi's in Bi₂Se₃ by over half.", "We haven't compared a gradient at Hg with measurement, so the known error doesn't cover it.", "The remaining notes are on the crystal's structure and ground state.", "The gap in r²SCAN+rVV10 is typically 20 to 30% too narrow, by our tests."], "caution": "Some of these results are doubtful; see the notes after them.", "values": {"sites": {"Rb": {"Vzz_1e21_V_per_m2": 0.21, "asymmetry": 0.0, "isotope": "87Rb", "quadrupole_coupling_size_MHz": 0.684, "highest_NQR_line_MHz": 0.342}, "Li": {"Vzz_1e21_V_per_m2": -0.041, "asymmetry": 0.0, "isotope": "7Li", "quadrupole_coupling_size_MHz": 0.039, "highest_NQR_line_MHz": 0.02}, "Hg": {"Vzz_1e21_V_per_m2": 3.83, "asymmetry": 0.0, "Vzz_axis": "along c", "isotope": "201Hg", "quadrupole_coupling_size_MHz": 35.8, "highest_NQR_line_MHz": 17.9}, "S": {"Vzz_1e21_V_per_m2": -9.24, "asymmetry": 0.82, "isotope": "33S", "quadrupole_coupling_size_MHz": 15.5, "highest_NQR_line_MHz": 8.58}}}, "structure": {"cell": {"a": 4.17, "c": 13.675}, "sites": [["Rb", "2a", 0, 0, 0], ["Li", "2c", 0, 0.5, 0.25], ["Hg", "2d", 0, 0.5, 0.75], ["S", "4e", 0, 0, 0.359]], "relaxed_in": "r²SCAN+rVV10", "starting_structure": "a calculated one, made by putting other elements into a structure from the Materials Project or the Crystallography Open Database and relaxing it with the learned potential PET-OMat"}, "ground_state": {"method": "r²SCAN+rVV10", "program": "dft", "energy_above_hull_meV_per_atom": 0, "magnetic_order": "none"}, "notes_on_the_results": {"notes": ["Where the asymmetry is near 1, Vzz's sign and axis say little."]}, "run_times": {"this_property": ["r²SCAN+rVV10 single point with electric field gradients (5 atoms, 400 k-points): 14 s on 4 vCPUs (Intel Xeon)."]}}